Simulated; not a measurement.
{"material": "amorphous Al₁O₁.₂₉N₀.₁₄ on monolayer MoTe₂", "family": "amorphous insulators on monolayer channels", "design": {"channel": "MoTe2", "host": "Al", "guest": null, "share": 0.5, "nitrogen": 0.1}, "what": "one periodic stack of amorphous Al₁O₁.₂₉N₀.₁₄ and monolayer MoTe₂, with two interfaces", "formula": "Al71Mo12H8N11O94Te24", "method": "A stack is periodic, with one perfect trigonal prismatic sheet of 12 formula units between the two faces of a film of the insulator. The film was melted and quenched alone by the learned potential PET-MAD, with every mass set to 25 u, and four hydrogens on each face, which extra anions balance (two H₂O in an oxide). Restraints kept it within 21 Å, the anions apart, and each hydrogen on an anion near its face. That potential, with D3's dispersion, laid the sheet on the film and set the stack's height. Then r²SCAN+rVV10 relaxed its atoms for up to about eight steps at Γ, and r²SCAN at one other k-point lined up the sheet and the film's middle by the potentials at their atoms. The insulator's edges are medians over 6 cells of the glass alone, which PET-MAD quenched and r²SCAN relaxed. They are from PBE0 with 1/ε∞ of exact exchange, in one snapshot of PET-MAD's zero-point and 300 K vibrations. The sheet is cut from the 2H crystal, as r²SCAN+rVV10 relaxes that. Its edges are the free sheet's in HSE06, each moved as spin–orbit coupling moves r²SCAN's. The code is our DFT code, but for the crystal, the spin–orbit shifts and the glass's ε∞, which are VASP's.", "check_against_measurements": {"summary": "This method failed its check, against 20 barriers for holes by photoemission on MoS₂ and WS₂ of one or more layers. A change of insulator was 1.31 eV off (root mean square), where 0.5 was allowed and predicting no change gives 1.28. The values were 1.0 eV off, and the worst, one each of TiO₂ and ZnO, 2.5 eV. Three changes of channel on silica were 0.95 eV off, against 0.57. Six conduction edges by internal photoemission were from 0.4 eV too low to 1.4 eV too high. These figures are from before hydrogen was tethered to the anions in the melt. The channel's gap, which the barrier for electrons subtracts, is unchecked, as are the density, the permittivity and the bonds.", "properties": {}}, "caveats": ["The barriers rest on the dipoles of the film's faces, which the potential and the assumed amount of hydrogen set, and the standard errors leave that out. The potential feels no long-range field, and nothing keeps a film unpolarised. So a stack's barriers are for the film's middle, between faces whose own can differ by 2 eV. An insulator that is grown on a sheet may meet it quite differently, and its screening of the sheet's gap isn't included.", "A stack has a gap if r²SCAN gives it over 0.3 eV at its one k-point. The others are averaged in, and the mean is unsound if they are the majority.", "By our own rule, a cell is partly crystallised if its cations' strongest Bragg peak is over half a perfect crystal's. Glassy ones have 0.15 to 0.4 of it, and some lie between.", "The hybrid's gaps of these glasses can miss those of real films by about 2 eV either way. Silica's is 9.9 eV against a measured 8.9 (Afanas'ev and Stesmans, 2000).", "The quick quench leaves defects in some films, such as molecules of water, or silicon with under four anions."], "this_stack": {"electron_barrier_ev": 1.107, "hole_barrier_ev": 3.998, "r2scan_gap_at_one_k_point_ev": 1.53}, "mean_of_all_stacks": {"electron_barrier_ev": 1.384, "hole_barrier_ev": 3.723, "percent_with_a_gap": 100.0}, "partly_crystallised": false, "strongest_bragg_peak_of_the_cations": 0.255, "closest_pair_across_without_hydrogen": {"atoms": "Te–O", "angstrom": 2.95}, "hydrogens_on_no_anion": 0, "quench_ps": 14.4, "structure_from_learned_potential": {"lattice_angstrom": [[12.271, 0.0, 0.0], [-6.135, 10.627, 0.0], [0.0, 0.0, 26.309]], "sites_fractional": [["Mo", 0.1582, 0.6818, 0.0617], ["Te", 0.8251, 0.3461, 0.9954], ["Te", 0.8276, 0.3482, 0.1322], ["Mo", 0.3249, 0.0136, 0.064], ["Te", 0.9908, 0.6812, 0.9947], ["Te", 0.9937, 0.6809, 0.1314], ["Mo", 0.1596, 0.1812, 0.0643], ["Te", 0.826, 0.8482, 0.9958], ["Te", 0.8259, 0.8472, 0.1326], ["Mo", 0.3277, 0.515, 0.0626], ["Te", 0.9931, 0.1798, 0.9952], ["Te", 0.9931, 0.1816, 0.1323], ["Mo", 0.492, 0.847, 0.0636], ["Te", 0.1597, 0.5137, 0.9939], ["Te", 0.1605, 0.5177, 0.1287], ["Mo", 0.4919, 0.3467, 0.0643], ["Te", 0.1593, 0.0148, 0.9959], ["Te", 0.1595, 0.014, 0.1327], ["Mo", 0.6591, 0.6811, 0.064], ["Te", 0.3259, 0.3463, 0.9952], ["Te", 0.3263, 0.3485, 0.1322], ["Mo", 0.8272, 0.0149, 0.0645], ["Te", 0.4937, 0.6821, 0.9947], ["Te", 0.4925, 0.6809, 0.1318], ["Mo", 0.6601, 0.181, 0.0647], ["Te", 0.3262, 0.8487, 0.9947], ["Te", 0.323, 0.8449, 0.1306], ["Mo", 0.8261, 0.5138, 0.0637], ["Te", 0.4927, 0.1798, 0.9961], ["Te", 0.4919, 0.1797, 0.1326], ["Mo", 0.9928, 0.8482, 0.0641], ["Te", 0.6581, 0.5132, 0.996], ["Te", 0.6595, 0.5138, 0.132], ["Mo", 0.9928, 0.3471, 0.063], ["Te", 0.6612, 0.015, 0.9966], ["Te", 0.6585, 0.0128, 0.1323], ["Al", 0.3503, 0.6713, 0.3714], ["O", 0.038, 0.7233, 0.5618], ["O", 0.7675, 0.0832, 0.6671], ["O", 0.2461, 0.4916, 0.7718], ["O", 0.4461, 0.786, 0.5132], ["O", 0.5642, 0.0311, 0.527], ["Al", 0.8764, 0.6052, 0.5877], ["O", 0.1645, 0.6916, 0.7312], ["Al", 0.789, 0.9245, 0.3083], ["O", 0.3032, 0.1202, 0.6819], ["Al", 0.1078, 0.515, 0.2891], ["O", 0.3113, 0.4013, 0.3978], ["O", 0.3946, 0.2577, 0.4368], ["O", 0.5614, 0.5128, 0.4445], ["O", 0.1999, 0.948, 0.8799], ["Al", 0.67, 0.6576, 0.5971], ["N", 0.6179, 0.6841, 0.5329], ["Al", 0.0561, 0.1587, 0.729], ["O", 0.4999, 0.8755, 0.9032], ["O", 0.9048, 0.5947, 0.7547], ["O", 0.3572, 0.7923, 0.3327], ["Al", 0.355, 0.2358, 0.5013], ["Al", 0.4611, 0.1667, 0.6647], ["Al", 0.436, 0.8146, 0.8437], ["O", 0.0487, 0.0185, 0.709], ["N", 0.502, 0.179, 0.7326], ["O", 0.1623, 0.1904, 0.6247], ["O", 0.4781, 0.3766, 0.5314], ["O", 0.2166, 0.7801, 0.6418], ["O", 0.2971, 0.4383, 0.6788], ["O", 0.0882, 0.7083, 0.3634], ["O", 0.5393, 0.5605, 0.6432], ["O", 0.968, 0.0974, 0.4601], ["O", 0.091, 0.9342, 0.6149], ["Al", 0.5627, 0.154, 0.4899], ["Al", 0.9445, 0.6186, 0.3975], ["N", 0.8316, 0.3241, 0.7244], ["Al", 0.518, 0.7606, 0.5681], ["O", 0.8717, 0.8416, 0.4468], ["Al", 0.7245, 0.9182, 0.6608], ["O", 0.7311, 0.479, 0.2973], ["Al", 0.3391, 0.2751, 0.3767], ["Al", 0.4092, 0.0192, 0.7621], ["O", 0.8464, 0.6728, 0.3702], ["O", 0.9241, 0.133, 0.7652], ["O", 0.2046, 0.1932, 0.5179], ["O", 0.8057, 0.1565, 0.4033], ["Al", 0.2156, 0.5771, 0.7258], ["Al", 0.5646, 0.9304, 0.759], ["Al", 0.8185, 0.0242, 0.4277], ["Al", 0.0052, 0.973, 0.4794], ["Al", 0.7845, 0.2937, 0.4217], ["Al", 0.8141, 0.4127, 0.3267], ["N", 0.0306, 0.5256, 0.8104], ["Al", 0.5584, 0.3647, 0.4231], ["O", 0.5645, 0.0055, 0.3388], ["Al", 0.627, 0.48, 0.7687], ["O", 0.1648, 0.4172, 0.8761], ["Al", 0.1387, 0.2346, 0.5662], ["O", 0.2947, 0.062, 0.7838], ["O", 0.9031, 0.5008, 0.5407], ["O", 0.4815, 0.6402, 0.3572], ["O", 0.4368, 0.9204, 0.7163], ["Al", 0.2557, 0.5247, 0.5461], ["O", 0.1399, 0.9536, 0.4762], ["O", 0.3617, 0.6747, 0.6894], ["Al", 0.4311, 0.9357, 0.3822], ["O", 0.9507, 0.4534, 0.2951], ["O", 0.8655, 0.4544, 0.3943], ["O", 0.6439, 0.2935, 0.4456], ["Al", 0.1739, 0.5276, 0.8325], ["O", 0.6557, 0.6259, 0.2865], ["Al", 0.7221, 0.1232, 0.3455], ["Al", 0.1456, 0.838, 0.4191], ["Al", 0.8192, 0.3343, 0.548], ["O", 0.9719, 0.1802, 0.5591], ["O", 0.6317, 0.8295, 0.2862], ["O", 0.4345, 0.8108, 0.4197], ["O", 0.2971, 0.9235, 0.5605], ["Al", 0.8995, 0.8447, 0.3786], ["O", 0.2944, 0.9574, 0.3846], ["N", 0.9244, 0.5684, 0.6504], ["O", 0.0145, 0.235, 0.6762], ["Al", 0.3735, 0.8173, 0.6652], ["Al", 0.5744, 0.4605, 0.2987], ["Al", 0.8773, 0.4475, 0.7783], ["Al", 0.9147, 0.4068, 0.6641], ["Al", 0.5388, 0.4367, 0.6777], ["O", 0.292, 0.6825, 0.8397], ["O", 0.8782, 0.9871, 0.6301], ["Al", 0.1571, 0.9716, 0.8207], ["O", 0.2541, 0.8293, 0.4664], ["Al", 0.1604, 0.8441, 0.5956], ["O", 0.8821, 0.7749, 0.7046], ["Al", 0.9624, 0.8802, 0.7529], ["Al", 0.3509, 0.2031, 0.7439], ["Al", 0.7546, 0.8235, 0.4966], ["Al", 0.1543, 0.0656, 0.6567], ["O", 0.7023, 0.5202, 0.5824], ["O", 0.4899, 0.082, 0.624], ["Al", 0.1443, 0.3786, 0.651], ["O", 0.6366, 0.6211, 0.7844], ["O", 0.9496, 0.6792, 0.2698], ["Al", 0.108, 0.7551, 0.2977], ["O", 0.1869, 0.9126, 0.2875], ["Al", 0.588, 0.3639, 0.5731], ["N", 0.4642, 0.9052, 0.236], ["Al", 0.5356, 0.6647, 0.2899], ["Al", 0.9296, 0.8933, 0.599], ["Al", 0.092, 0.6399, 0.6686], ["O", 0.1734, 0.6717, 0.2634], ["O", 0.2328, 0.5309, 0.3295], ["O", 0.8372, 0.7306, 0.6053], ["O", 0.5161, 0.3167, 0.6343], ["Al", 0.3435, 0.7623, 0.2666], ["Al", 0.313, 0.7232, 0.4716], ["O", 0.5289, 0.0405, 0.437], ["O", 0.6889, 0.5045, 0.704], ["O", 0.2137, 0.2427, 0.7488], ["O", 0.3978, 0.65, 0.2574], ["Al", 0.5086, 0.5303, 0.5055], ["Al", 0.3148, 0.406, 0.7451], ["O", 0.1876, 0.6128, 0.5198], ["O", 0.8661, 0.8357, 0.3062], ["Al", 0.5909, 0.9494, 0.2801], ["N", 0.456, 0.386, 0.7416], ["Al", 0.4784, 0.5128, 0.3885], ["Al", 0.9661, 0.2249, 0.494], ["O", 0.6758, 0.0992, 0.762], ["Al", 0.8992, 0.1524, 0.6227], ["O", 0.7212, 0.2619, 0.3485], ["O", 0.56, 0.8157, 0.805], ["Al", 0.4092, 0.5848, 0.6511], ["Al", 0.9083, 0.0245, 0.8165], ["Al", 0.553, 0.9228, 0.4729], ["O", 0.1042, 0.3591, 0.4792], ["O", 0.3492, 0.4999, 0.4983], ["O", 0.8473, 0.2748, 0.4887], ["N", 0.7001, 0.9251, 0.4717], ["O", 0.8566, 0.0505, 0.8728], ["N", 0.097, 0.4913, 0.6726], ["Al", 0.8132, 0.6677, 0.3027], ["Al", 0.0587, 0.6767, 0.7817], ["O", 0.4671, 0.8541, 0.61], ["O", 0.4059, 0.1238, 0.5063], ["O", 0.0659, 0.8275, 0.7859], ["O", 0.6538, 0.2802, 0.5442], ["O", 0.0651, 0.9095, 0.382], ["Al", 0.6634, 0.2449, 0.7521], ["Al", 0.2383, 0.4451, 0.4453], ["O", 0.2609, 0.593, 0.4268], ["N", 0.5116, 0.3918, 0.3596], ["Al", 0.2038, 0.9985, 0.3418], ["Al", 0.0469, 0.6263, 0.5136], ["Al", 0.3045, 0.4895, 0.2783], ["O", 0.0174, 0.6807, 0.4554], ["O", 0.6495, 0.8627, 0.7201], ["O", 0.765, 0.0587, 0.2928], ["N", 0.1459, 0.4058, 0.2479], ["O", 0.7028, 0.3856, 0.7905], ["O", 0.4556, 0.9487, 0.808], ["Al", 0.461, 0.977, 0.5781], ["Al", 0.2799, 0.9666, 0.4989], ["Al", 0.8474, 0.6227, 0.6983], ["O", 0.6395, 0.7931, 0.6171], ["O", 0.2426, 0.1536, 0.3401], ["Al", 0.8203, 0.1658, 0.7274], ["O", 0.8356, 0.9563, 0.3717], ["O", 0.8272, 0.876, 0.7864], ["O", 0.4326, 0.4665, 0.279], ["O", 0.8715, 0.301, 0.6085], ["O", 0.0505, 0.0246, 0.8088], ["O", 0.1751, 0.391, 0.5844], ["O", 0.3817, 0.614, 0.5889], ["Al", 0.6648, 0.7721, 0.7752], ["O", 0.9078, 0.9119, 0.5345], ["H", 0.4378, 0.9712, 0.232], ["H", 0.0876, 0.3142, 0.2574], ["H", 0.9307, 0.5979, 0.2565], ["H", 0.1385, 0.4096, 0.2094], ["H", 0.0841, 0.343, 0.8806], ["H", 0.1439, 0.8729, 0.8981], ["H", 0.52, 0.9619, 0.904], ["H", 0.7684, 0.0073, 0.8807]]}, "structure_after_r2scan": {"lattice_angstrom": [[12.271, 0.0, 0.0], [-6.135, 10.627, 0.0], [0.0, 0.0, 26.309]], "sites_fractional": [["Mo", 0.1644, 0.7386, 0.0611], ["Te", 0.8313, 0.4033, 0.993], ["Te", 0.8325, 0.4042, 0.131], ["Mo", 0.3314, 0.07, 0.0615], ["Te", 0.9973, 0.7372, 0.9932], ["Te", 0.9987, 0.7377, 0.1301], ["Mo", 0.1654, 0.2383, 0.0618], ["Te", 0.8301, 0.9019, 0.9932], ["Te", 0.8316, 0.9035, 0.131], ["Mo", 0.3333, 0.5688, 0.0619], ["Te", 0.9977, 0.2361, 0.9932], ["Te", 0.9965, 0.2351, 0.1293], ["Mo", 0.496, 0.9008, 0.0619], ["Te", 0.1656, 0.57, 0.9934], ["Te", 0.1652, 0.5717, 0.1284], ["Mo", 0.497, 0.4019, 0.0624], ["Te", 0.1643, 0.071, 0.9935], ["Te", 0.1648, 0.0704, 0.1299], ["Mo", 0.6654, 0.737, 0.0627], ["Te", 0.3324, 0.4032, 0.9929], ["Te", 0.332, 0.403, 0.1306], ["Mo", 0.8317, 0.0686, 0.0617], ["Te", 0.4985, 0.7346, 0.9939], ["Te", 0.4984, 0.7364, 0.1306], ["Mo", 0.6658, 0.2391, 0.0624], ["Te", 0.3322, 0.9037, 0.9928], ["Te", 0.3295, 0.903, 0.1294], ["Mo", 0.8328, 0.5696, 0.062], ["Te", 0.4985, 0.237, 0.9935], ["Te", 0.4974, 0.2356, 0.1307], ["Mo", 0.9968, 0.9034, 0.0619], ["Te", 0.6644, 0.5695, 0.9943], ["Te", 0.6654, 0.5691, 0.1304], ["Mo", 0.9963, 0.4024, 0.0615], ["Te", 0.6644, 0.0706, 0.9947], ["Te", 0.664, 0.069, 0.1298], ["Al", 0.3475, 0.6573, 0.3709], ["O", 0.037, 0.7119, 0.5622], ["O", 0.7666, 0.0729, 0.6674], ["O", 0.246, 0.4821, 0.7727], ["O", 0.4438, 0.774, 0.5136], ["O", 0.5636, 0.0194, 0.5271], ["Al", 0.8755, 0.5944, 0.5885], ["O", 0.1631, 0.6813, 0.7325], ["Al", 0.7892, 0.9132, 0.3083], ["O", 0.3027, 0.1083, 0.6824], ["Al", 0.1063, 0.5034, 0.2881], ["O", 0.3106, 0.3898, 0.3984], ["O", 0.3944, 0.2461, 0.4371], ["O", 0.5605, 0.5014, 0.4447], ["O", 0.199, 0.9415, 0.8807], ["Al", 0.6693, 0.6465, 0.5978], ["N", 0.6163, 0.6718, 0.5335], ["Al", 0.0552, 0.1476, 0.7288], ["O", 0.5096, 0.877, 0.9019], ["O", 0.9044, 0.5833, 0.7558], ["O", 0.3555, 0.7797, 0.3331], ["Al", 0.3544, 0.2243, 0.5014], ["Al", 0.4609, 0.1558, 0.6654], ["Al", 0.4365, 0.8071, 0.8448], ["O", 0.0475, 0.0072, 0.7092], ["N", 0.5009, 0.1688, 0.7333], ["O", 0.1614, 0.1767, 0.6246], ["O", 0.4777, 0.3651, 0.5316], ["O", 0.2156, 0.7699, 0.6427], ["O", 0.2964, 0.4287, 0.6795], ["O", 0.0858, 0.6969, 0.3638], ["O", 0.5395, 0.5506, 0.6445], ["O", 0.9651, 0.0837, 0.4606], ["O", 0.0897, 0.9219, 0.6155], ["Al", 0.5611, 0.1418, 0.49], ["Al", 0.9423, 0.6053, 0.3979], ["N", 0.8306, 0.3136, 0.7254], ["Al", 0.517, 0.749, 0.5683], ["O", 0.8689, 0.8279, 0.447], ["Al", 0.7233, 0.9079, 0.6611], ["O", 0.7285, 0.4658, 0.2975], ["Al", 0.3382, 0.2638, 0.377], ["Al", 0.4074, 0.0087, 0.7624], ["O", 0.8446, 0.66, 0.3707], ["O", 0.9228, 0.1217, 0.7645], ["O", 0.2053, 0.1849, 0.5183], ["O", 0.8037, 0.1439, 0.4037], ["Al", 0.215, 0.5674, 0.727], ["Al", 0.5628, 0.9196, 0.7596], ["Al", 0.8165, 0.0112, 0.4278], ["Al", 0.0022, 0.9588, 0.4795], ["Al", 0.7824, 0.2811, 0.4215], ["Al", 0.812, 0.3996, 0.3264], ["N", 0.0306, 0.5162, 0.8121], ["Al", 0.5579, 0.3536, 0.4232], ["O", 0.5642, 0.9926, 0.3392], ["Al", 0.6254, 0.4684, 0.77], ["O", 0.1665, 0.4067, 0.8766], ["Al", 0.1382, 0.2238, 0.5668], ["O", 0.2929, 0.051, 0.784], ["O", 0.9018, 0.4892, 0.5414], ["O", 0.4799, 0.6286, 0.3579], ["O", 0.4365, 0.9111, 0.7162], ["Al", 0.2554, 0.514, 0.5468], ["O", 0.138, 0.942, 0.4768], ["O", 0.3609, 0.6647, 0.6899], ["Al", 0.4297, 0.9227, 0.3819], ["O", 0.95, 0.4406, 0.2962], ["O", 0.8635, 0.4413, 0.3945], ["O", 0.6421, 0.2811, 0.4458], ["Al", 0.1742, 0.5185, 0.8345], ["O", 0.6536, 0.6137, 0.2885], ["Al", 0.7216, 0.1111, 0.3453], ["Al", 0.1437, 0.8251, 0.4189], ["Al", 0.8179, 0.3228, 0.5484], ["O", 0.9711, 0.1693, 0.5597], ["O", 0.6314, 0.8176, 0.2876], ["O", 0.4321, 0.7985, 0.4201], ["O", 0.2961, 0.9109, 0.5603], ["Al", 0.8979, 0.8319, 0.3787], ["O", 0.293, 0.9447, 0.3847], ["N", 0.923, 0.5578, 0.6514], ["O", 0.0149, 0.2253, 0.6759], ["Al", 0.3731, 0.8071, 0.6656], ["Al", 0.5718, 0.4476, 0.2986], ["Al", 0.8768, 0.4367, 0.7801], ["Al", 0.9142, 0.3968, 0.665], ["Al", 0.5376, 0.4257, 0.6788], ["O", 0.293, 0.6738, 0.8406], ["O", 0.8763, 0.9758, 0.6301], ["Al", 0.1553, 0.962, 0.8216], ["O", 0.251, 0.8162, 0.4666], ["Al", 0.1598, 0.8327, 0.5958], ["O", 0.8814, 0.7641, 0.7058], ["Al", 0.961, 0.8703, 0.7541], ["Al", 0.3499, 0.1925, 0.7446], ["Al", 0.752, 0.8101, 0.497], ["Al", 0.1539, 0.0533, 0.6573], ["O", 0.7017, 0.5089, 0.5831], ["O", 0.4873, 0.0709, 0.6238], ["Al", 0.1438, 0.3698, 0.6517], ["O", 0.6371, 0.6111, 0.7847], ["O", 0.9472, 0.6673, 0.2702], ["Al", 0.1057, 0.743, 0.2977], ["O", 0.1836, 0.9003, 0.2882], ["Al", 0.5872, 0.3525, 0.5737], ["N", 0.4641, 0.8936, 0.2364], ["Al", 0.5342, 0.6532, 0.2904], ["Al", 0.9287, 0.8824, 0.5995], ["Al", 0.0907, 0.6303, 0.67], ["O", 0.1723, 0.6613, 0.2641], ["O", 0.2312, 0.5175, 0.3284], ["O", 0.8363, 0.7197, 0.6061], ["O", 0.5166, 0.3065, 0.6352], ["Al", 0.3425, 0.7516, 0.2666], ["Al", 0.3112, 0.7108, 0.4715], ["O", 0.5265, 0.0281, 0.4372], ["O", 0.6876, 0.4923, 0.7052], ["O", 0.2125, 0.2319, 0.7489], ["O", 0.398, 0.6399, 0.2578], ["Al", 0.5073, 0.5182, 0.5058], ["Al", 0.3137, 0.3955, 0.746], ["O", 0.1859, 0.6006, 0.5201], ["O", 0.865, 0.823, 0.3069], ["Al", 0.5914, 0.9375, 0.2799], ["N", 0.4548, 0.375, 0.7427], ["Al", 0.4776, 0.5014, 0.3886], ["Al", 0.9638, 0.2119, 0.4944], ["O", 0.6742, 0.0885, 0.7623], ["Al", 0.8987, 0.1418, 0.6231], ["O", 0.719, 0.2489, 0.3486], ["O", 0.5574, 0.8041, 0.805], ["Al", 0.4096, 0.5753, 0.6521], ["Al", 0.9062, 0.0154, 0.817], ["Al", 0.5507, 0.9102, 0.4727], ["O", 0.1021, 0.3451, 0.479], ["O", 0.3478, 0.489, 0.4988], ["O", 0.8448, 0.2618, 0.4894], ["N", 0.6973, 0.911, 0.4715], ["O", 0.8523, 0.0487, 0.871], ["N", 0.0962, 0.4819, 0.6736], ["Al", 0.8108, 0.6546, 0.3029], ["Al", 0.0581, 0.6667, 0.7834], ["O", 0.4657, 0.843, 0.6101], ["O", 0.404, 0.1115, 0.5067], ["O", 0.064, 0.8172, 0.7869], ["O", 0.6526, 0.2686, 0.5448], ["O", 0.0638, 0.898, 0.3828], ["Al", 0.6622, 0.2343, 0.7531], ["Al", 0.2368, 0.4326, 0.4457], ["O", 0.2593, 0.5803, 0.4268], ["N", 0.5098, 0.3799, 0.3599], ["Al", 0.2021, 0.9865, 0.3421], ["Al", 0.045, 0.6143, 0.514], ["Al", 0.3038, 0.4787, 0.2763], ["O", 0.0145, 0.6678, 0.4559], ["O", 0.6491, 0.853, 0.7205], ["O", 0.7649, 0.0467, 0.2929], ["N", 0.1473, 0.4023, 0.2437], ["O", 0.7016, 0.3742, 0.7918], ["O", 0.4541, 0.9385, 0.8079], ["Al", 0.4601, 0.966, 0.5781], ["Al", 0.2779, 0.9543, 0.4989], ["Al", 0.8458, 0.6114, 0.6998], ["O", 0.6383, 0.7824, 0.6176], ["O", 0.2416, 0.1417, 0.3409], ["Al", 0.8182, 0.1545, 0.7279], ["O", 0.8351, 0.9442, 0.3719], ["O", 0.8253, 0.8657, 0.7874], ["O", 0.4312, 0.4547, 0.2791], ["O", 0.8705, 0.2911, 0.6092], ["O", 0.0479, 0.0139, 0.809], ["O", 0.174, 0.3802, 0.5851], ["O", 0.3812, 0.6026, 0.5897], ["Al", 0.6632, 0.7618, 0.7758], ["O", 0.9057, 0.8989, 0.5349], ["H", 0.4404, 0.9606, 0.23], ["H", 0.088, 0.3086, 0.2489], ["H", 0.9288, 0.5887, 0.2542], ["H", 0.1469, 0.4175, 0.2057], ["H", 0.0861, 0.3365, 0.8855], ["H", 0.1414, 0.8751, 0.9027], ["H", 0.528, 0.9629, 0.9028], ["H", 0.7667, 0.9977, 0.8822]]}, "definitions": "The barrier for holes is the channel's valence edge less the insulator's, and that for electrons is the insulator's conduction edge less the channel's. By our own rule, the glass's valence edge passes over one filled level for every 20 anions, which in oxides usually puts it 0.2 to 0.7 eV under the highest, and with nitrogen can put it further. Its conduction edge passes over up to as many empty levels that are spread over fewer than ten atoms.", "run_times": ["r²SCAN and HSE06 on the channel in our DFT code, 2 runs (3 to 12 atoms): 17 to 235 s each on 16 vCPUs (AMD EPYC, Intel Xeon).", "melt, quench and vibrations of the glass with PET-MAD, 6 runs (124 atoms): 1,336 to 3,092 s each on 4 vCPUs (AMD EPYC, Intel Xeon).", "r²SCAN relaxation of the glass in our DFT code, 6 runs (124 atoms): 96 to 401 s each on 16 vCPUs (AMD EPYC, Intel Xeon).", "levels of the glass in our DFT code, once with HSE06 and twice with dielectric-dependent PBE0, 6 runs (124 atoms): 102 to 258 s each on 16 vCPUs (AMD EPYC, Intel Xeon).", "melt and quench of the film with PET-MAD, 16 runs (184 atoms): 1,417 to 3,741 s each on 4 vCPUs (AMD EPYC, Intel Xeon).", "relaxation of the sheet on the film with PET-MAD and D3, 16 runs (220 atoms): 373 to 1,086 s each on 4 vCPUs (AMD EPYC, Intel Xeon).", "r²SCAN+rVV10 relaxation of the stack in our DFT code, 16 runs (220 atoms): 95 to 338 s each on 16 vCPUs (AMD EPYC, Intel Xeon)."]}